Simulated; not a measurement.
{"formula": "K", "space_group": "Im-3m", "property": "relaxed structure and ground state", "method": {"name": "RPBE", "program": "dft", "in_general": "The crystal is relaxed with density functional theory in a plane-wave PAW code, using RPBE, a GGA functional, with spin. DFT starts from a learned potential's guess (PET-MAD or PET-OMat) where that lies near the starting structure, and from the starting structure too where the guess goes far. A few collinear magnetic orders are tried wherever a moment survives, and the relaxation keeps the starting symmetry unless such an order lowers it. All this is at 0 K, for perfectly ordered crystals, without zero-point energy, spin–orbit coupling, a Hubbard U or long-range dispersion forces."}, "values": {"volume_Å3_per_atom": 80.34, "density_g_per_cm3": 0.81, "formation_energy_eV_per_atom": 0.0, "band_gap_eV": 0.0, "magnetic_order": "none"}, "structure": {"cell": {"a": 5.437}, "sites": [["K", "2a", 0, 0, 0]], "relaxed_in": "RPBE", "starting_structure": "a measured one from the Crystallography Open Database", "before_relaxation": {"space_group": "Im-3m", "cell": {"a": 5.247}, "sites": [["K", "2a", 0, 0, 0]]}}, "measured": ["Measured at 78 K: a = 5.247 Å (Barrett, Acta Crystallographica, 1956; COD 9011007). The relaxed volume is 11.3% larger."], "notes_on_the_results": {"notes": ["Relaxed K: space group Im-3m, 1 atom in the primitive cell, 80.34 Å³ per atom, 0.81 g/cm³", "Neighbours: K has 8 K at 4.71 Å [cube].", "Formation energy: 0.000 eV per atom, from bcc K (space group Im-3m).", "Magnetism: no moments survive from a start with parallel spins. The first, coarse run had moments, which died in the relaxation.", "Band gap (RPBE): none, so it is a metal. The density of states at the Fermi level, averaged over about 0.1 eV, is 0.80 per eV per atom."]}, "run_times": {"this_calculation": ["RPBE single point (1 atom, 5×5×5 k-mesh, spin-polarised): 4 s on 4 vCPUs (AMD EPYC).", "RPBE relaxation, 3 runs (1 atom): from 4 s (14×14×14 k-mesh, 2 steps) to 8 s (11×11×11 k-mesh, spin-polarised, 6 steps) on 4 vCPUs (AMD EPYC), summing to 19 s.", "RPBE single point with band energies (1 atom, 9×9×9 k-mesh, bands at 107 k-points): 3 s on 4 vCPUs (AMD EPYC).", "Together these used 1.7 vCPU-minutes."]}}